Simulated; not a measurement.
{"formula": "PuVCl5", "space_group": "P2_1/m", "property": "Bader charges", "method": {"name": "r²SCAN+U+rVV10 (U = 1 eV on V), with Bader's analysis of the density", "program": "our DFT code", "known_error": "In our tests on over 100 crystals, our DFT code's and VASP's mean charges of an element differed by 0.01 e in the median, and by about 0.3 e at most, in perchlorates, where our DFT code's match a calculation with all the electrons."}, "notes": ["Sites are numbered by element in the order of the structure's list, and are given only where an element's atoms differ by 0.05 e or more.", "A Bader charge is not an oxidation state: in a salt it's usually smaller, and in an alloy it also counts how the atoms share the space.", "Our own script averages the atoms' charges, and gives any maximum of the density on a bond between two like atoms of a non-metal or metalloid to those atoms.", "The values leave out spin–orbit coupling.", "The remaining notes are on the crystal's structure and ground state.", "A partly filled 5f shell has several states in r²SCAN, and a calculation can end in one that is up to 0.1 eV per atom above the lowest, with another gap and another ranking of the magnetic orders.", "r²SCAN puts the filled 5f levels of plutonium too high and the empty ones too low, so the real gap may be much wider than r²SCAN's, as it was by 1.5 to 2 eV in our tests of three dioxides.", "r²SCAN+U+rVV10 can choose the wrong magnetic order, or give one to a crystal that really has none."], "caution": "The crystal's structure or ground state is in some doubt; see the notes after the results.", "structure": {"cell": {"a": 6.97, "b": 3.819, "c": 13.55, "beta": 94.33}, "sites": [["Pu", "2e", 0.1551, 0.25, 0.1453], ["V", "2e", 0.6056, 0.25, 0.6008], ["Cl", "2e", 0.1191, 0.25, 0.9236], ["Cl", "2e", 0.2868, 0.25, 0.5052], ["Cl", "2e", 0.4937, 0.25, 0.2937], ["Cl", "2e", 0.603, 0.25, 0.9103], ["Cl", "2e", 0.9184, 0.25, 0.7026]], "relaxed_in": "r²SCAN+U+rVV10 (U = 1 eV on V)", "starting_structure": "a calculated one from the Alexandria database"}, "values": {"mean_charges_e": {"Pu": 2.03, "V": 1.45, "Cl": -0.69}, "charges_of_unlike_sites_e": {"Cl1": -0.68, "Cl2": -0.72, "Cl3": -0.72, "Cl4": -0.64, "Cl5": -0.7}, "mean_basin_volumes_Å3": {"Pu": 19.3, "V": 11.6, "Cl": 28.7}}, "ground_state": {"method": "r²SCAN+U+rVV10", "program": "our DFT code", "energy_above_hull_meV_per_atom": 49, "magnetic_order": "antiferromagnetic"}, "notes_on_the_results": {"notes": ["The basins leave out 3% of the cell, where the density is under 0.001 electrons per bohr³.", "The remaining notes are on the crystal's structure and ground state.", "The ground state's moments on plutonium are the spins alone, without the orbital moments that spin–orbit coupling brings. The real moments on plutonium, and their order, may be quite different, or they may vanish."]}, "run_times": {"this_property": ["Our DFT code, r²SCAN+U+rVV10 single point with Bader charges (28 atoms, 56 k-points, spin-polarised): 3.7 min on 16 vCPUs (Intel Xeon)."]}}